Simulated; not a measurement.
{"property": "adsorption energy beyond DFT", "adsorbate": "CF2", "adsorbate_name": "difluorocarbene", "adsorbate_formula": "CF2", "surface": "bare cubic TaN(100), distorted", "series": ["Adsorption of CFx on bare cubic TaN(100), distorted, changing the number of F", "Adsorption of CF2 on the bare (100) faces of cubic nitrides and carbides, changing the compound"], "definition": "The energy of the slab with one adsorbate, less those of the relaxed clean slab and the free adsorbate, so that a negative one means binding. It has no zero-point, thermal or spin–orbit term.", "slab": "The slab was cut from the bulk crystal, with 3 atomic layers. The lowest is held at the bulk's places. The best arrangements from annealing with the learned potential PET-MAD-S were at most 0.01 eV lower in DFT. Its cell has 48 Ta and 48 N, and one adsorbate on one side, which is 0.65 per nm².", "structures": "A value beyond DFT is from single points on r²SCAN+rVV10's lattice and structures, and not at its own minimum. The structure with the adsorbate is the lowest found in which it stays whole, from poses that learned potentials proposed. Its C is bonded to 2 Ta of the surface.", "methods": {"RPA": "Exact exchange and the RPA's correlation on PBEsol's orbitals, with PAW, cutoffs of 570 eV for the orbitals and 200 eV for the response, and the DFT code's own corrections for that cutoff and for the mesh. It takes the whole slab, without spin, in a cell 20 Å high, with a shifted 2×2 mesh, and the free adsorbate in a box. The slab has Fermi–Dirac smearing of 0.1 eV.", "the functionals": "Plane-wave PAW DFT, with a dipole correction and Gaussian smearing of 0.2 eV, extrapolated to none. r²SCAN+rVV10 relaxed the slabs at a cutoff of 570 eV with a Γ-centred 3×3 mesh. rev-vdW-DF2 and vdW-DF2 each relaxed the lowest structure and its references again, with no search of its own (so a looser form may be lower in it) and with the slab scaled to its own lattice, at 510 eV (570 for vdW-DF2). The free adsorbate is in a box, at Γ with 0.01 eV of smearing. The DFT code's cutoffs are the middle of a smooth edge, and its single points have its search for lower electronic states. The slab's runs have no spin."}, "known_errors": {"beyond DFT": "This sort of face and adsorbate is unchecked against measurements. In tests of convergence alone, a finer mesh or a higher response cutoff moved the RPA by 0.01 eV (1%) on average.", "the functionals": "Against 5 measured energies of small molecules on RuO₂, IrO₂ and TiN, r²SCAN+rVV10 failed our check. It missed them by 0.47 eV on average (41% of their mean), mostly binding too strongly. The other methods' errors in the energies were 31% in rev-vdW-DF2, 17% in vdW-DF2 and 36% in RPBE. None of those adsorbates had F. Against the RPA on its own structures, on Cu, Ru, Mo and TiN, r²SCAN+rVV10 bound molecules more strongly by 0.42 eV on average (44%, in 38 cases), and atoms and radicals by 0.45 eV (12%, in 17). rev-vdW-DF2 did so by 21% and 13%. In 70 random cases, two searches that were at least as thorough as this one differed by over 0.05 eV in five (by up to 1.2 eV, or about 50%), and in a sixth only one of them found a minimum with the molecule whole. So a lower structure is missed in a few per cent or more. In 25 cases, 1.3 to 2 times the area moved the energy by 0.02 eV on average (1%), and 0.19 at most. On ten metallic faces two more held layers moved CO's and O's energies by 0.06 eV on average (2%), and by 0.13 at most. "}, "notes": ["Real cubic TaN has vacancies. This perfect, thin slab distorts, which lifts one top N in four and lowers the energy by about 0.17 eV for each top Ta. That pattern is this cell's, not a measured one, and an adsorbate can change it.", "The energies here count from a higher, metastable form.", "In r²SCAN+rVV10 the search also met a lower product of a reaction, so the whole adsorbate is at best metastable."], "adsorption_energy_eV": {"RPA": -1.9, "r²SCAN+rVV10": -2.53, "rev-vdW-DF2": -2.26, "vdW-DF2": -2.22}, "agreement": "All the methods agree on the sign.", "structure": {"about": "In Å, from the slab's nearest atom, with z along the outward normal.", "cell_ang": [[12.409, 0.0, 0.0], [0.0, 12.409, 0.0], [0.0, 0.0, 22.0]], "adsorbate": ["C 0.14 1.36 1.78", "F 1.30 1.37 2.55", "F -0.88 1.36 2.72"], "nearest_atoms_of_the_slab": ["Ta 0.00 0.00 0.00", "Ta 0.00 2.73 0.00", "N -1.73 1.36 0.08", "N 1.74 1.37 -0.23", "Ta 3.28 -0.29 -0.26", "Ta 3.28 3.02 -0.26", "N -1.44 4.45 0.09", "N -1.44 -1.72 0.09", "N 1.63 4.46 -0.11", "N 1.63 -1.73 -0.11"]}, "run_times": ["the RPA on PBEsol's orbitals, in the DFT code, 3 runs (3 to 99 atoms): 18 to 545 s each on one H200."]}